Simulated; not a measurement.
{"formula": "BaPt3Al5", "space_group": "Cmcm", "property": "orbital make-up of the electronic states", "method": {"name": "r²SCAN, with Löwdin's projections of the states", "program": "our DFT code", "known_error": "In our tests on 61 crystals, our DFT code and VASP agreed within 0.05 eV on a centre and 1 point on a share nine times in ten, but another choice of orbitals often changes a share by 10 to 60% of itself, and typically moves a centre by 0.1 eV, or by 0.3 for an early metal's d and 0.7 for a metal's p."}, "notes": ["Our DFT code projects the states on free atoms' orbitals, made orthogonal by Löwdin's method, and our own script averages over energy, so counts and shares are approximate.", "A shell's centre is the mean energy of the middle 80% of its filled states, over all its element's atoms, and its marks are the means around their 10% and 90% points. Its count includes its share of the bonds, so a formally empty shell has one too.", "Energies are from the Fermi level, and states are counted down to −12 eV, or −17 for Ba 5p and Al 3p. A shell may have gaps between its marks, so its centre is a mean and needn't be a level. Weight in a distant band can pull a mark far out, and the centre too.", "Densities of states are of both spins, and are converged to about 5%, except beside narrow peaks and in dips. Those at the Fermi level are averaged over about 0.1 eV, so beside a steep edge they take in its tail.", "The rest of the states lies in shells that aren't named, such as most elements' outer s, or in no orbital, as between the atoms. Most metals' empty p shells aren't projected on, so their neighbours' counts and shares take in part of that weight.", "The empty d shell of Ba is projected on for the shares, and not for the counts.", "The d shell of Ba is wide enough to take in part of the neighbours' states, so its weight at the Fermi level can be too high.", "These states are calculated without spin–orbit coupling, which would split Ba 5p and Pt 5d."], "values": {"filled_shells": {"Ba 5p": {"electrons_per_atom": 6.0, "centre_eV": -13.34, "lower_mark_eV": -13.5, "upper_mark_eV": -12.5}, "Pt 5d": {"electrons_per_atom": 9.1, "centre_eV": -4.02, "lower_mark_eV": -5.8, "upper_mark_eV": -2.5}, "Al 3p": {"electrons_per_atom": 2.2, "centre_eV": -3.8, "lower_mark_eV": -8.1, "upper_mark_eV": -0.5}}, "states_at_the_fermi_level_per_eV_per_atom": 0.37, "mean_states_per_eV_per_atom_in_ranges_from_the_fermi_level": {"−1.5 to 0 eV": 0.41, "−0.3 to 0 eV": 0.4, "0 to 0.3 eV": 0.36, "0 to 1.5 eV": 0.3}, "shares_at_the_fermi_level_percent": {"Al 3p": 50, "Pt 5d": 18, "Ba 5d": 15, "the rest": 18}, "states_at_the_fermi_level_per_eV_per_atom_of_its_element": {"Ba 5d": 0.48, "Pt 5d": 0.2, "Al 3p": 0.33}}, "structure": {"cell": {"a": 4.167, "b": 12.948, "c": 12.849}, "sites": [["Ba", "4c", 0, 0.1684, 0.25], ["Pt", "4c", 0, 0.8892, 0.25], ["Pt", "8f", 0, 0.3883, 0.5339], ["Al", "4a", 0, 0, 0], ["Al", "8f", 0, 0.1989, 0.562], ["Al", "8f", 0, 0.4466, 0.1491]], "relaxed_in": "r²SCAN", "starting_structure": "a calculated one from the Alexandria database"}, "ground_state": {"method": "r²SCAN", "program": "our DFT code", "energy_above_hull_meV_per_atom": 7, "magnetic_order": "none"}, "notes_on_the_results": {"notes": ["Within 1.5 eV of the Fermi level the density of states, per eV and atom and averaged over about 0.1 eV, is highest (0.50) at −0.50 eV. Within 1.5 eV of the Fermi level it is lowest (0.25) at the upper end of that range."]}, "run_times": {"this_property": ["Our DFT code, r²SCAN single point with density of states, 2 runs (18 atoms, 243 k-points, 1,445-point k-mesh for the density of states): 62 s each on 16 vCPUs (AMD EPYC).", "Of these, the runs added for the analysis of the shells (methods run: r²SCAN) used 17 vCPU-minutes.", "Of these, the runs added for the analysis of the Fermi level (methods run: r²SCAN) used 17 vCPU-minutes.", "A calculation may also rest on runs that weren't added for it."]}}